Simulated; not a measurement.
{"formula": "Na6Si3OS8", "space_group": "P2_1/c", "property": "relaxed structure and ground state", "method": {"name": "r²SCAN0", "program": "dft", "in_general": "The crystal is relaxed with density functional theory in a plane-wave PAW code, using r²SCAN0, a hybrid of r²SCAN with a quarter of exact exchange, with spin. DFT starts from a learned potential's guess (PET-MAD or PET-OMat) where that lies near the starting structure, and from the starting structure too where the guess goes far. A few collinear magnetic orders are tried wherever a moment survives, and the relaxation keeps the starting symmetry unless such an order lowers it. All this is at 0 K, for perfectly ordered crystals, without zero-point energy, spin–orbit coupling, a Hubbard U or long-range dispersion forces. Here r²SCAN relaxes each crystal first and searches its magnetic orders. r²SCAN0 then relaxes it again on a coarser k-mesh, and its energy is corrected to the usual mesh by the change that r²SCAN shows between the two. In HSE06, where we tested it, that leaves an error of about 2 meV per atom in an insulator, and up to 20 in a metal. Where both functionals give a crystal no moments and a gap of over 0.15 eV, and r²SCAN shows that the coarser mesh displaces its structure, that is corrected in the same way."}, "values": {"volume_Å3_per_atom": 21.75, "density_g_per_cm3": 2.1, "formation_energy_eV_per_atom": -1.426, "band_gap_eV": 5.68, "least_direct_gap_eV": 5.78, "magnetic_order": "none"}, "structure": {"cell": {"a": 6.784, "b": 14.287, "c": 17.446, "beta": 112.15}, "sites": [["Na", "4e", 0.0101, 0.0748, 0.0881], ["Na", "4e", 0.0716, 0.6526, 0.8634], ["Na", "4e", 0.1018, 0.186, 0.3252], ["Na", "4e", 0.2732, 0.0622, 0.5272], ["Na", "4e", 0.348, 0.5006, 0.2919], ["Na", "4e", 0.4591, 0.1724, 0.987], ["Si", "4e", 0.1909, 0.6466, 0.6508], ["Si", "4e", 0.304, 0.6432, 0.1247], ["Si", "4e", 0.4896, 0.2321, 0.176], ["O", "4e", 0.1885, 0.7418, 0.1296], ["S", "4e", 0.0877, 0.5383, 0.1231], ["S", "4e", 0.1024, 0.1169, 0.8433], ["S", "4e", 0.2115, 0.2465, 0.0728], ["S", "4e", 0.2465, 0.6756, 0.3414], ["S", "4e", 0.2861, 0.5623, 0.5742], ["S", "4e", 0.4131, 0.1411, 0.2607], ["S", "4e", 0.417, 0.6357, 0.0302], ["S", "4e", 0.4348, 0.6292, 0.7744]], "relaxed_in": "r²SCAN0", "starting_structure": "a measured one from the Crystallography Open Database", "before_relaxation": {"space_group": "P2_1/c", "cell": {"a": 6.801, "b": 14.341, "c": 17.514, "beta": 112.29}, "sites": [["Na", "4e", 0.0116, 0.0765, 0.0881], ["Na", "4e", 0.0699, 0.6512, 0.8616], ["Na", "4e", 0.1075, 0.186, 0.327], ["Na", "4e", 0.2742, 0.0625, 0.5278], ["Na", "4e", 0.3455, 0.5009, 0.2918], ["Na", "4e", 0.4573, 0.1704, 0.9873], ["Si", "4e", 0.1939, 0.6462, 0.6509], ["Si", "4e", 0.3045, 0.6436, 0.1243], ["Si", "4e", 0.4916, 0.2331, 0.1772], ["O", "4e", 0.186, 0.7423, 0.1277], ["S", "4e", 0.0889, 0.539, 0.1229], ["S", "4e", 0.0972, 0.1156, 0.8424], ["S", "4e", 0.2138, 0.2475, 0.0738], ["S", "4e", 0.2456, 0.6774, 0.3407], ["S", "4e", 0.2883, 0.5613, 0.5746], ["S", "4e", 0.4139, 0.1415, 0.2609], ["S", "4e", 0.4199, 0.6358, 0.0308], ["S", "4e", 0.4365, 0.6293, 0.7738]]}}, "measured": ["The calculation began from the structure of COD 7044187 (Wu et al., Dalton Trans., 2017, doi:10.1039/C7DT03125D)."], "notes_on_the_results": {"notes": ["Relaxed Na₆Si₃OS₈: space group P2_1/c, 72 atoms in the primitive cell, 21.75 Å³ per atom, 2.10 g/cm³", "Neighbours: Na1 has 6 S at 2.78 to 3.35 Å [NaS₆ octahedron, uneven bonds, angles 66 to 104°]. Na2 has 6 S (4 at 2.81 to 2.98 and 2 at 3.38 to 3.39 Å) [1 more S at 4.02 Å]. Na3 has 1 O at 2.51 Å, 5 S (4 at 2.79 to 2.98 and 1 at 3.37 Å) and 2 Si at 3.23 and 3.25 Å. Na4 has 6 S (5 at 2.83 to 2.98 and 1 at 3.41 Å) and 1 Si at 3.36 Å. Na5 has 6 S at 2.74 to 2.94 Å [NaS₆ octahedron, angles 73 to 106°]. Na6 has 5 S at 2.83 to 2.92 Å [NaS₅ square pyramid]. Si1 and Si2 have 1 O at 1.63 to 1.64 Å and 3 S at 2.07 to 2.19 Å [SiOS₃ tetrahedron, angles 104 to 117°]. Si3 has 4 S at 2.07 to 2.17 Å [SiS₄ tetrahedron, angles 105 to 118°]. O has 2 Si at 1.63 and 1.64 Å (153° apart) and 1 Na at 2.51 Å. S1 and S4 have 1 Si at 2.09 Å and 5 Na at 2.79 to 2.98 Å. S2 has 1 Si at 2.07 Å and 5 Na at 2.74 to 3.38 Å. S3 and S5 have 1 Si at 2.07 Å and 4 Na at 2.78 to 2.94 Å. S6 has 2 Si at 2.17 and 2.19 Å (105° apart) and 3 Na (1 at 2.82, 1 at 2.94 and 1 at 3.35 Å). S7 has 1 Si at 2.07 Å and 5 Na (4 at 2.85 to 2.98 and 1 at 3.37 Å). S8 has 2 Si at 2.15 and 2.18 Å (106° apart) and 3 Na (1 at 2.87, 1 at 3.39 and 1 at 3.41 Å). The shortest Si–Si distance is 3.17 Å and Na–Na 3.57 Å.", "Formation energy: −1.426 eV per atom, from bcc Na (space group Im-3m), Si (space group Fd-3m), O₂ molecules and orthorhombic S₈ (space group Fddd).", "Magnetism: no moments.", "r²SCAN had relaxed the crystal to 21.90 Å³ per atom.", "Band gap (r²SCAN0): 5.68 eV, indirect, from the zone-boundary point k = (0.5, 0, 0) to Γ. The least direct gap is 5.78 eV, at Γ. On this structure r²SCAN's gap is 4.14 eV, and its least direct gap is 4.22 eV. Here k is in the reciprocal axes of the conventional cell."]}, "run_times": {"this_calculation": ["The learned potential PET-MAD, first guess at the structure, which DFT may not use (72 atoms): 26 s on 4 vCPUs (AMD EPYC).", "r²SCAN single point, 4 runs (72 atoms): from 19 s (4 k-points) to 55 s (36 k-points) on 16 vCPUs, summing to 3.0 min.", "r²SCAN relaxation (72 atoms, 8 k-points, 6 steps): 41 s on 16 vCPUs (AMD EPYC).", "r²SCAN0 relaxation (72 atoms, 4 k-points, 6 steps): 3.7 min on 32 vCPUs (AMD EPYC).", "r²SCAN single point with band energies, 3 runs (72 atoms, 8 k-points): from 56 s (bands at 35 k-points) to 1.9 min (bands at 28 k-points) on 16 vCPUs (Intel Xeon), summing to 3.9 min.", "r²SCAN0 single point with band energies (72 atoms, 4 k-points, bands at 2 k-points): 88 s on 32 vCPUs (AMD EPYC).", "Together these used 4.8 vCPU-hours."]}}